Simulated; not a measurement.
{"formula": "Ti4CuSnC2", "space_group": "P-6m2", "property": "Mössbauer parameters", "of": {"nucleus": "119Sn"}, "method": {"name": "r²SCAN", "program": "dft", "known_error": "In our tests its isomer shifts missed 27 measured ones by 0.12 mm/s on average, and its splittings were typically a quarter off, and too large for tin(II)."}, "notes": ["The parameters are for atoms at rest. Velocities are for the γ ray of 23.87 keV. The splitting has the sign of eQVzz, for the excited level's tabulated quadrupole moment Q of −132 mb (Stone, IAEA, INDC(NDS)-0833, 2021).", "The hyperfine field rests on the calculated magnetic order, leaves out its orbital and dipolar parts, and isn't given as a value. At Sb in Pd₂MnSb it was 15% too large (Phys. Rev. C 13, OSTI 7362589).", "The isomer shift is against CaSnO₃ or SnO₂, from the density at the nucleus by a straight line that is fitted to the measured shifts of 27 sites. How well it ranks similar crystals hasn't been tested.", "Spin–orbit coupling is left out, which can move the gradients at and beside Sn. In our tests it moved some heavy elements' by next to nothing, and Bi's in Bi₂Se₃ by over half.", "The gradients are those of the magnetic state, whose order, uneven filling of the orbitals or slight distortion can give a site a gradient or an asymmetry that the structure's symmetry forbids."], "caution": "The crystal's structure or ground state is in some doubt; see the notes after the results.", "values": {"sites": {"Sn": {"isomer_shift_mm_per_s": 2.03, "quadrupole_splitting_mm_per_s": 2.4, "Vzz_1e21_V_per_m2": -28.9, "asymmetry": 0, "Vzz_axis": "along c", "contact_hyperfine_field_T": null}}}, "structure": {"cell": {"a": 3.099, "c": 13.359}, "sites": [["Ti", "2g", 0, 0, 0.3246], ["Ti", "2h", "1/3", "2/3", 0.1528], ["Cu", "1a", 0, 0, 0], ["Sn", "1d", "1/3", "2/3", 0.5], ["C", "2i", "2/3", "1/3", 0.2399]], "relaxed_in": "r²SCAN", "starting_structure": "a calculated one from the Open Quantum Materials Database"}, "ground_state": {"method": "r²SCAN", "program": "dft", "energy_above_hull_meV_per_atom": 90, "magnetic_order": "ferromagnetic", "kind_of_order_is_decided_in_this_method": false}, "notes_on_the_results": {"notes": ["At Sn the calculation gives a contact hyperfine field of −2.3 T, counted as positive along the crystal's net spin moment.", "By Löwdin's projections, Sn's valence shell holds 1.44 s and 2.94 p electrons, of which the p orbital along the axis of Vzz holds 1.26 electrons, and the two across it 0.84 each on average. These counts move charge from anions to cations, so they compare only between sites with like neighbours, and to about 0.03 electron. In our tests such counts followed large changes of a gradient, but not always those of about 10%. In a few test crystals an s electron was worth about +3.6 mm/s of shift, and a p electron −0.4.", "The remaining notes are on the crystal's structure and ground state.", "The magnetic order is undecided, since a rougher run with opposed spins, which are slight within the atomic spheres, ended near or below parallel spins and wasn't followed up. DFT often gives a metal weak moments that the real one lacks, so this one's may not be real."]}, "run_times": {"this_property": ["r²SCAN single point with electric field gradients, 2 runs (8 atoms, spin-polarised): 42 s (2,205 k-points) and 1.9 min (4,056 k-points) on 16 vCPUs (Intel Xeon).", "r²SCAN single point (8 atoms, 1,024 k-points, spin-polarised): 2.6 min on 4 vCPUs (Intel Xeon).", "Together these used 52 vCPU-minutes."]}}